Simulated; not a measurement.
{"formula": "YZn2In", "space_group": "Pmma", "property": "orbital make-up of the electronic states", "method": {"name": "r²SCAN, with Löwdin's projections of the states", "program": "our DFT code", "known_error": "In our tests on 61 crystals, our DFT code and VASP agreed within 0.05 eV on a centre and 1 point on a share nine times in ten, but another choice of orbitals often changes a share by 10 to 60% of itself, and typically moves a centre by 0.1 eV, or by 0.3 for an early metal's d and 0.7 for a metal's p."}, "notes": ["Our DFT code projects the states on free atoms' orbitals, made orthogonal by Löwdin's method, and our own script averages over energy, so counts and shares are approximate.", "A shell's centre is the mean energy of the middle 80% of its filled states, over all its element's atoms, and its marks are the means around their 10% and 90% points. Its count includes its share of the bonds, so a formally empty shell has one too.", "In our tests against measurement (in arXiv:1505.05245 and arXiv:2007.11150), r²SCAN put the d states of Zn and Cd 1.6 to 3.2 eV too high.", "Energies are from the Fermi level, and states are counted down to −17 eV. A shell may have gaps between its marks, so its centre is a mean and needn't be a level. Weight in a distant band can pull a mark far out, and the centre too.", "Densities of states are of both spins, and are converged to about 5%, except beside narrow peaks and in dips. Those at the Fermi level are averaged over about 0.1 eV, so beside a steep edge they take in its tail.", "The rest of the states lies in shells that aren't named, such as most elements' outer s, or in no orbital, as between the atoms. Most metals' empty p shells aren't projected on, so their neighbours' counts and shares take in part of that weight.", "The d shell of Y is wide enough to take in part of the neighbours' states, so its weight in the filled states and at the Fermi level can be too high.", "These states are calculated without spin–orbit coupling, which would split In 5p."], "structure": {"cell": {"a": 5.184, "b": 4.2, "c": 7.419}, "sites": [["Y", "2e", 0.25, 0, 0.3011], ["Zn", "2b", 0, 0.5, 0], ["Zn", "2e", 0.25, 0, 0.9007], ["In", "2f", 0.25, 0.5, 0.6434]], "relaxed_in": "r²SCAN", "starting_structure": "a calculated one from the Alexandria database"}, "values": {"filled_shells": {"Y 4d": {"electrons_per_atom": 2.5, "centre_eV": -2.3, "lower_mark_eV": -6.5, "upper_mark_eV": -0.4}, "Zn 3d": {"electrons_per_atom": 10.0, "centre_eV": -7.99, "lower_mark_eV": -8.6, "upper_mark_eV": -7.5}, "In 5s": {"electrons_per_atom": 1.3, "centre_eV": -6.11, "lower_mark_eV": -8.7, "upper_mark_eV": -2.5}, "In 5p": {"electrons_per_atom": 2.7, "centre_eV": -2.94, "lower_mark_eV": -6.9, "upper_mark_eV": -0.8}}, "states_at_the_fermi_level_per_eV_per_atom": 0.33, "mean_states_per_eV_per_atom_in_ranges_from_the_fermi_level": {"−1.5 to 0 eV": 0.35, "−0.3 to 0 eV": 0.33, "0 to 0.3 eV": 0.44, "0 to 1.5 eV": 0.56}, "shares_at_the_fermi_level_percent": {"Y 4d": 49, "In 5p": 20, "In 5s": 6, "Zn 3d": 1, "the rest": 23}, "states_at_the_fermi_level_per_eV_per_atom_of_its_element": {"Y 4d": 0.65, "Zn 3d": 0.009, "In 5s": 0.086, "In 5p": 0.26}}, "ground_state": {"method": "r²SCAN", "program": "our DFT code", "energy_above_hull_meV_per_atom": 85, "magnetic_order": "none"}, "notes_on_the_results": {"notes": ["Within 1.5 eV of the Fermi level the density of states, per eV and atom and averaged over about 0.1 eV, is highest (0.81) at +0.65 eV. Within 1.5 eV of the Fermi level it is lowest (0.31) at −1.05 eV."]}, "run_times": {"this_property": ["Our DFT code, r²SCAN single point with density of states (8 atoms, 315 k-points, 1,872-point k-mesh for the density of states): 14 s on 16 vCPUs (AMD EPYC)."]}}